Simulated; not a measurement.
{"formula": "Cu2ZnGeS4", "space_group": "I-42m", "property": "band gap under pressure", "method": {"name": "r²SCAN, from cells of slightly less and more volume with the shape and atoms relaxed, at 0 K", "program": "dft", "known_error": "In our tests of r²SCAN on nine mostly stiff crystals without moments, the gap's dE/d ln V was on average 1.0 eV from the measured one and its dE/dP 7 meV per GPa, though a soft crystal's error per GPa can be many times that."}, "notes": ["The remaining notes are on the crystal's structure and ground state.", "r²SCAN puts Cu's and Ag's filled d levels too high, so such a compound's gap is typically 0.6 to 1.1 eV too narrow, and can close."], "structure": {"cell": {"a": 5.28, "c": 10.626}, "sites": [["Cu", "4d", 0, 0.5, 0.25], ["Zn", "2a", 0, 0, 0], ["Ge", "2b", 0, 0, 0.5], ["S", "8i", 0.2422, 0.2422, 0.373]], "relaxed_in": "r²SCAN", "starting_structure": "a calculated one from the Materials Project"}, "values": {"gap_slope_with_pressure_meV_per_GPa": 50.8, "gap_slope_with_log_volume_eV": -4.25, "least_direct_gap_slope_with_log_volume_eV": -4.25, "hydrostatic_bulk_modulus_GPa": 83.5}, "ground_state": {"method": "r²SCAN", "program": "dft", "energy_above_hull_meV_per_atom": 0, "band_gap_eV": 0.78, "magnetic_order": "none"}, "notes_on_the_results": {"notes": ["With 2% less and more volume (steps of 0.02 in ln V), and the shape and atoms relaxed, the pressure changes by +1.75 and −1.59 GPa, which is a bulk modulus of 83.5 GPa. Each 1% of volume changes a by 0.33% and c by 0.34%.", "The r²SCAN gap changes by +86 meV when squeezed and by −84 meV when stretched, so dE/d ln V is −4.25 eV and dE/dP is 50.8 meV per GPa.", "The gap stays direct, so the least direct gap has nearly the same slope."]}, "run_times": {"this_property": ["r²SCAN relaxation in a fixed cell, 5 runs (8 atoms, 245 k-points): from 11 s (1 step) to 27 s (2 steps) on 4 vCPUs, summing to 99 s.", "r²SCAN single point with band energies, 3 runs (8 atoms, 147 k-points, bands at 40 k-points): 12 to 14 s each on 4 vCPUs (Intel Xeon), summing to 40 s.", "Together these used 9.3 vCPU-minutes."]}}